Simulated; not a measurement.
{"step": "SiH2OC(CH3)(CHC(CH3)(O))* → SiHOC(CH3)(CHC(CH3)(O))* + H*", "face": "Rh(211)", "about": "Part of a network of reactions for the thermal atomic layer deposition of Rh on itself. The slab was cut from the crystal at rev-vdW-DF2's lattice (a = 3.811 Å), and is 8.4 Å thick, with its lowest 50% of atoms held. It has (111) terraces three atoms wide, between (100) steps. In rev-vdW-DF2's tests of this slab with Cl, CO and an adatom, a finer k-mesh than the energies' moved an energy of adsorption by up to 0.02 eV (1.3%), a wider cell (where the site was the same) by 0.006 eV (0.4%), and more held layers by 0.03 eV (1.7%), where the percentages are of those energies' mean size. The clean slab has no moment in rev-vdW-DF2, but r²SCAN+rVV10 has a magnetic state that is 2 meV an atom lower, which isn't used.", "method": "Plane-wave PAW DFT in our DFT code. rev-vdW-DF2 made the structures and vibrations, from starts that learned potentials proposed, and r²SCAN+rVV10, optB88-vdW and RPBE are single points on those structures. optB88-vdW is close kin to rev-vdW-DF2, so their agreement shows little, and RPBE has no dispersion, so it binds large fragments too weakly. A star marks what is adsorbed. Each fragment is alone in its cell on a clean face, where a film that grows is crowded and rough. Energies are electronic, with no zero-point energy unless they say so. The slab is Rh72, with its lowest 36 atoms held, in a cell of 1.07 nm² by 25 Å, with a dipole correction. Its k-mesh is 2×2 shifted for structures and 3×3 for energies, which are extrapolated from a Gaussian smearing of 0.2 eV. Each energy had a search for lower electronic states. rev-vdW-DF2's also tested for a magnet, and the other methods have spin only where it found one. Wavenumbers are with the slab held still, so by the reduced mass the stretch of a bond to one of its atoms is too low, by up to about half where that atom is much the lighter. Reactants and products are each at their lowest found, and apart, from runs that aren't among those timed here. Atoms count as bonded within 1.22 times the sum of their covalent radii plus 0.1 Å, and hollows of different stacking aren't told apart.", "search": "The learned potential PET-MAD began 18 scans and 40 guesses with the bonds half made, and refined the lowest, which it also tried at 24 other places. Another learned potential climbed from 32 copies of the lowest tops. DFT tried 3 of the lowest paths, and a lower one may exist. Moves between sites and conformers are taken to be faster than the step. One calculator jumped between all these structures, which is the likely cause of any warning on its trajectory's energy.", "known_errors": ["Against 15 barriers of small molecules on Ru, Rh, Ir and NiAl, derived from measurements (three are those of functionals that match molecular beams, one of them RPBE), the mean absolute error was 0.41 eV (46% of the mean size) in rev-vdW-DF2, 0.50 (55%) in r²SCAN+rVV10, 0.35 (39%) in optB88-vdW and 0.16 (18%) in RPBE. On average rev-vdW-DF2 put the 7 from the gas 0.56 eV (77%) too low, the 5 splittings on the surface 0.29 eV (31%) too low and the 3 recombinations 0.28 eV (22%) too high. In rev-vdW-DF2, 29 differences between them of over 0.2 eV (0.87 on average) were 58% off, and 86% had the right sign. So rev-vdW-DF2 missed our pass mark (0.2 eV and 25%, with differences under 50% off and 85% right in sign). RPBE met it. Trends between faces are barely tested. No measured case had a halogen, a precursor or a large ligand, or was on Mo or a silicide.", "A random 162 steps were searched again on PET-MAD alone, about three times as hard and from another seed. In rev-vdW-DF2 its top was over 0.1 eV lower (about 14% of a typical barrier) in 24, and that much higher in 11. Only 10 of the lower ones were converged saddles that lead to the products, and those were at most 0.5 eV lower.", "As a test of the program alone, VASP made r²SCAN+rVV10 single points on the same structures for 1099 steps of smaller fragments without spin. Its barriers differed from our DFT code's by a mean 0.004 eV (0.6% of their mean size), and by at most 0.03."], "outcome": "The top is a saddle that was converged on DFT's forces, with a negative curvature along its mode. DFT relaxations from its two sides gave the structures before and after it. Those could stop at 0.05 eV/Å, so either may be a shelf and no true minimum.", "top_above_the_reactants_eV": {"rev-vdW-DF2": 0.01, "r²SCAN+rVV10": 0.01, "optB88-vdW": 0.01, "RPBE": 0.01, "range": "0.00 eV, of values near zero (0.00 eV without RPBE)"}, "reaction_energy_eV": {"rev-vdW-DF2": -0.6, "r²SCAN+rVV10": -0.73, "optB88-vdW": -0.57, "RPBE": -0.47, "range": "0.26 eV, 44% of their mean size (0.16 eV without RPBE)", "signs": "agree"}, "rates": {"about": "By transition-state theory, at kT/h over the highest in free energy of the top and the two sides, with no tunnelling, diffusion or count of equivalent paths. Where two fragments meet, a constant is per site, and is to be multiplied by both coverages. The adsorbate's atoms vibrate harmonically on a rigid slab, with imaginary modes and those under 50 cm⁻¹ raised to that, which understates the entropy of what is loosely bound.", "°C": [200, 300, 400], "forward": "In every method its free energy only falls, so it's at the theory's ceiling of kT/h, about 1e13 per s.", "backward": {"rev-vdW-DF2_zero_point_change_to_the_top_eV": -0.01, "rev-vdW-DF2_prefactor_over_the_top_at_300_°C_per_s": "1.7e+12", "log10_rate_constant_per_s": {"rev-vdW-DF2": [5.7, 6.9, 7.7], "r²SCAN+rVV10": [4.2, 5.7, 6.7], "optB88-vdW": [6.0, 7.1, 7.9], "RPBE": [7.0, 8.0, 8.6], "range": [2.8, 2.3, 1.9], "range_without_RPBE": [1.8, 1.4, 1.2]}}}, "in_rev-vdW-DF2": {"apart": {"SiH2OC(CH3)(CHC(CH3)(O))*": "C to 1 Rh (×3); O to 1 Rh; Si to 4 Rh; H to 1 Rh (×2)", "SiHOC(CH3)(CHC(CH3)(O))*": "O to 1 Rh; C to 1 Rh (×2); Si to 5 Rh; H to 1 Rh", "H*": "H to 2 Rh"}, "along_the_path": {"before": {"eV_against_the_top_on_the_structures_mesh": -0.01, "parting_Si15–H17_Å": 1.84, "bonded": "C to 1 Rh (×3); O to 1 Rh; Si to 4 Rh; H to 1 Rh (×2)"}, "top": {"eV_against_the_top_on_the_structures_mesh": 0.0, "parting_Si15–H17_Å": 2.1, "bonded": "C to 1 Rh (×3); O to 1 Rh; Si to 4 Rh; H to 1 Rh (×2)"}, "after": {"eV_against_the_top_on_the_structures_mesh": -0.18, "parting_Si15–H17_Å": 3.19, "bonded": "C to 1 Rh (×3); O to 1 Rh; Si to 4 Rh; H to 1 Rh; H to 3 Rh"}}, "at_the_top": {"bonds_to_the_slab_Å": {"C5–Rh(s)": [2.44], "O6–Rh(s)": [2.0], "C7–Rh(s)": [2.18], "C9–Rh(s)": [2.15], "Si15–Rh(s)": [2.31, 2.35, 2.51, 2.76], "H16–Rh(s)": [1.78], "H17–Rh(s)": [1.61]}, "own_bonds_Å": {"C1–C5": 1.51, "C5–O6": 1.31, "C5–C7": 1.43, "C7–C9": 1.5, "C9–C10": 1.52, "C9–O14": 1.45, "O14–Si15": 1.68, "Si15–H16": 1.72}, "bader_charge_e": 0.14, "bader_charges_e": {"C1": 0.02, "C5": 0.65, "O6": -1.02, "C7": -0.1, "C9": 0.36, "C10": 0.01, "O14": -1.27, "Si15": 1.89}, "work_function_eV": {"clean": 5.15, "with_it": 4.78}, "d_band_centre_of_the_bonded_atoms_when_clean_eV": -1.73, "largest_move_of_a_slab_atom_Å": 0.24, "wavenumbers_cm-1": "210i 58 80 104 112 152 167 209 227 246 288 298 303 323 330 357 407 458 462 480 581 612 702 798 807 861 915 936 989 997 998 1034 1135 1183 1207 1314 1333 1347 1364 1386 1397 1413 1432 1853 2835 2889 2934 2936 2998 3004 3037", "structure_Å": "C1 0.00 0.00 3.02; H2 0.31 0.95 2.57; H3 -0.35 0.21 4.04; H4 0.86 -0.68 3.07; C5 -1.14 -0.58 2.23; O6 -2.16 0.22 2.02; C7 -1.19 -1.99 1.95; H8 -0.41 -2.57 2.44; C9 -2.38 -2.80 1.53; C10 -2.13 -4.27 1.85; H11 -2.91 -4.92 1.43; H12 -2.13 -4.39 2.95; H13 -1.15 -4.63 1.47; O14 -3.68 -2.48 2.07; Si15 -4.70 -2.43 0.74; H16 -6.08 -3.28 1.32; H17 -5.23 -0.41 1.01; Rh(s) -0.21 -1.36 0.11; Rh(s) -2.23 0.46 0.04; Rh(s) -2.55 -2.25 -0.54; Rh(s) -5.00 -3.03 -1.48; Rh(s) -4.74 -0.45 -0.52; Rh(s) -6.33 -4.58 0.13"}}, "run_times": ["a search for a fragment's poses with the learned potential PET-MAD (89 atoms): 806 s on 16 vCPUs (AMD EPYC).", "a search for a step's saddles with the learned potential PET-MAD (89 atoms): 637 s on 16 vCPUs (AMD EPYC).", "rev-vdW-DF2 search for a saddle and its ends in our DFT code, with the learned potential PET-MAD choosing the steps (89 atoms): 846 s on 16 vCPUs (AMD EPYC).", "rev-vdW-DF2 relaxation of a slab in our DFT code (72 atoms): 34 s on 16 vCPUs (AMD EPYC).", "rev-vdW-DF2 single point on a slab in our DFT code, with a search for lower electronic states, 3 runs (72 to 89 atoms): 25 to 802 s each on 16 vCPUs (AMD EPYC, Intel Xeon).", "r²SCAN+rVV10 single point on a slab in our DFT code, with a search for lower electronic states, 2 runs (72 to 89 atoms): 122 to 185 s each on 16 vCPUs (AMD EPYC).", "optB88-vdW single point on a slab in our DFT code, with a search for lower electronic states, 2 runs (72 to 89 atoms): 38 to 206 s each on 16 vCPUs (AMD EPYC, Intel Xeon).", "RPBE single point on a slab in our DFT code, with a search for lower electronic states, 2 runs (72 to 89 atoms): 29 to 60 s each on 16 vCPUs (AMD EPYC, Intel Xeon).", "searches for saddles and their ends with a learned potential, and not DFT (89 atoms): 32 s on one shared H100.", "rev-vdW-DF2 force constants of an adsorbate by finite differences in our DFT code, 3 runs (89 atoms): 675 to 1,243 s each on 16 vCPUs (AMD EPYC, Intel Xeon)."]}